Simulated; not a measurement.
{"series": "Core levels after adsorption of thiophene on the bare (100) faces of cubic nitrides and carbides", "what_changes": "the compound", "about": "These values are gathered from the members' own records, and the series may have further members that aren't given here. A pair of members is compared in the methods that have both. The methods disagree on it if two put it in opposite orders, each by more than any stated margin, and it's otherwise too close to tell if one is within that margin. Signs are counted likewise. A percentage is null where the mean size is within the margin. Agreement between methods doesn't show that they're right.", "quantities": [{"quantity": "S 2p3/2 binding energy from the Fermi level, in eV", "methods_and_checks": ["Plane-wave PAW DFT in VASP 6.6.1, as the difference of total energies with and without a core hole, corrected on a surface for the hole's periodic images. Each functional takes the same structure, which r²SCAN+rVV10 in our DFT code relaxed, mostly from a learned potential's proposal. Each element's binding energies are tied to one measured line, so the functionals' agreement on their size shows little, and it's their changes between members that test them. The runs have a frozen core, and on our test molecules r²SCAN's 2p shifts of Al, Si, P and S were on average 6 to 7% larger than all-electron PySCF's, by up to 0.6 eV, and some metals' were off by as large a share or more. A small shift whose initial- and final-state parts nearly cancel can be off by a larger one. A member with unlike atoms of an element gives the sort that its note names. Unless the quantity names an element, that atom can be of another element from one member to the next, as the one that binds comes first. Outside metals each face has its own zero, its vacuum level, so a change of binding energy between faces includes that of their potentials, and spectra wouldn't show it as it stands. Members can differ in their site and coverage, and their own records have the known errors."], "members": [{"member": "bare TiN(100)", "note": "2p3/2 of S in thiophene, bonded to 2 C, and to Ti of the surface; its sort is unchecked against measurements", "r²SCAN": 163.12, "RPBE": 163.09, "PBEsol": 163.11}, {"member": "bare cubic TaN(100), distorted", "note": "2p3/2 of S in thiophene, bonded to 2 C, and to Ta of the surface; its own record has a doubt; its sort is unchecked against measurements. Here the slab is probably too thin or too distorted, so Ta's lines may be off by 0.8 eV, which can be most of a shift, and others are less sure.", "r²SCAN": 163.4, "RPBE": 163.4, "PBEsol": 163.42}], "agreement": {"margin": 0.1, "all methods": {"on_each_member's_sign": {"agree": 2, "disagree": 0}, "on_each_pair's_order": {"agree": 1, "disagree": 0}}, "RPBE against r²SCAN": {"on_each_member's_sign": {"agree": 2, "disagree": 0}, "on_each_pair's_order": {"agree": 1, "disagree": 0}, "mean_difference": -0.015, "mean_absolute_difference_as_percent_of_the_mean_size": 0.0, "mean_absolute_difference_in_changes_between_members_as_percent_of_their_mean_size": 10.7}, "PBEsol against r²SCAN": {"on_each_member's_sign": {"agree": 2, "disagree": 0}, "on_each_pair's_order": {"agree": 1, "disagree": 0}, "mean_difference": 0.005, "mean_absolute_difference_as_percent_of_the_mean_size": 0.0, "mean_absolute_difference_in_changes_between_members_as_percent_of_their_mean_size": 10.7}}}, {"quantity": "shift from free thiophene's S bonded to 2 C, in eV", "methods_and_checks": ["Plane-wave PAW DFT in VASP 6.6.1, as the difference of total energies with and without a core hole, corrected on a surface for the hole's periodic images. Each functional takes the same structure, which r²SCAN+rVV10 in our DFT code relaxed, mostly from a learned potential's proposal. Each element's binding energies are tied to one measured line, so the functionals' agreement on their size shows little, and it's their changes between members that test them. The runs have a frozen core, and on our test molecules r²SCAN's 2p shifts of Al, Si, P and S were on average 6 to 7% larger than all-electron PySCF's, by up to 0.6 eV, and some metals' were off by as large a share or more. A small shift whose initial- and final-state parts nearly cancel can be off by a larger one. A member with unlike atoms of an element gives the sort that its note names. Unless the quantity names an element, that atom can be of another element from one member to the next, as the one that binds comes first. Outside metals each face has its own zero, its vacuum level, so a change of binding energy between faces includes that of their potentials, and spectra wouldn't show it as it stands. Members can differ in their site and coverage, and their own records have the known errors."], "members": [{"member": "bare TiN(100)", "note": "2p3/2 of S in thiophene, bonded to 2 C, and to Ti of the surface; counted from free thiophene's S bonded to 2 C; its sort is unchecked against measurements", "r²SCAN": -4.02, "RPBE": -4.06, "PBEsol": -3.88}, {"member": "bare cubic TaN(100), distorted", "note": "2p3/2 of S in thiophene, bonded to 2 C, and to Ta of the surface; counted from free thiophene's S bonded to 2 C; its own record has a doubt; its sort is unchecked against measurements. Here the slab is probably too thin or too distorted, so Ta's lines may be off by 0.8 eV, which can be most of a shift, and others are less sure.", "r²SCAN": -3.16, "RPBE": -3.2, "PBEsol": -2.99}], "agreement": {"margin": 0.1, "all methods": {"on_each_member's_sign": {"agree": 2, "disagree": 0}, "on_each_pair's_order": {"agree": 1, "disagree": 0}}, "RPBE against r²SCAN": {"on_each_member's_sign": {"agree": 2, "disagree": 0}, "on_each_pair's_order": {"agree": 1, "disagree": 0}, "mean_difference": -0.04, "mean_absolute_difference_as_percent_of_the_mean_size": 1.1, "mean_absolute_difference_in_changes_between_members_as_percent_of_their_mean_size": 0.0}, "PBEsol against r²SCAN": {"on_each_member's_sign": {"agree": 2, "disagree": 0}, "on_each_pair's_order": {"agree": 1, "disagree": 0}, "mean_difference": 0.155, "mean_absolute_difference_as_percent_of_the_mean_size": 4.3, "mean_absolute_difference_in_changes_between_members_as_percent_of_their_mean_size": 3.5}}}, {"quantity": "C 1s binding energy from the Fermi level, in eV", "methods_and_checks": ["Plane-wave PAW DFT in VASP 6.6.1, as the difference of total energies with and without a core hole, corrected on a surface for the hole's periodic images. Each functional takes the same structure, which r²SCAN+rVV10 in our DFT code relaxed, mostly from a learned potential's proposal. Each element's binding energies are tied to one measured line, so the functionals' agreement on their size shows little, and it's their changes between members that test them. The runs have a frozen core, and on our test molecules r²SCAN's 2p shifts of Al, Si, P and S were on average 6 to 7% larger than all-electron PySCF's, by up to 0.6 eV, and some metals' were off by as large a share or more. A small shift whose initial- and final-state parts nearly cancel can be off by a larger one. A member with unlike atoms of an element gives the sort that its note names. Unless the quantity names an element, that atom can be of another element from one member to the next, as the one that binds comes first. Outside metals each face has its own zero, its vacuum level, so a change of binding energy between faces includes that of their potentials, and spectra wouldn't show it as it stands. Members can differ in their site and coverage, and their own records have the known errors."], "members": [{"member": "bare TiN(100)", "note": "1s of C in thiophene, bonded to H, C and S, and to Ti of the surface; its sort is unchecked against measurements", "r²SCAN": 284.25, "RPBE": 284.2, "PBEsol": 284.29}, {"member": "bare cubic TaN(100), distorted", "note": "1s of C in thiophene, bonded to H, C and S, and to Ta of the surface; its own record has a doubt; its sort is unchecked against measurements. Here the slab is probably too thin or too distorted, so Ta's lines may be off by 0.8 eV, which can be most of a shift, and others are less sure.", "r²SCAN": 284.65, "RPBE": 284.62, "PBEsol": 284.7}], "agreement": {"margin": 0.1, "all methods": {"on_each_member's_sign": {"agree": 2, "disagree": 0}, "on_each_pair's_order": {"agree": 1, "disagree": 0}}, "RPBE against r²SCAN": {"on_each_member's_sign": {"agree": 2, "disagree": 0}, "on_each_pair's_order": {"agree": 1, "disagree": 0}, "mean_difference": -0.04, "mean_absolute_difference_as_percent_of_the_mean_size": 0.0, "mean_absolute_difference_in_changes_between_members_as_percent_of_their_mean_size": 5.0}, "PBEsol against r²SCAN": {"on_each_member's_sign": {"agree": 2, "disagree": 0}, "on_each_pair's_order": {"agree": 1, "disagree": 0}, "mean_difference": 0.045, "mean_absolute_difference_as_percent_of_the_mean_size": 0.0, "mean_absolute_difference_in_changes_between_members_as_percent_of_their_mean_size": 2.5}}}, {"quantity": "shift from free thiophene's C bonded to H, C and S, in eV", "methods_and_checks": ["Plane-wave PAW DFT in VASP 6.6.1, as the difference of total energies with and without a core hole, corrected on a surface for the hole's periodic images. Each functional takes the same structure, which r²SCAN+rVV10 in our DFT code relaxed, mostly from a learned potential's proposal. Each element's binding energies are tied to one measured line, so the functionals' agreement on their size shows little, and it's their changes between members that test them. The runs have a frozen core, and on our test molecules r²SCAN's 2p shifts of Al, Si, P and S were on average 6 to 7% larger than all-electron PySCF's, by up to 0.6 eV, and some metals' were off by as large a share or more. A small shift whose initial- and final-state parts nearly cancel can be off by a larger one. A member with unlike atoms of an element gives the sort that its note names. Unless the quantity names an element, that atom can be of another element from one member to the next, as the one that binds comes first. Outside metals each face has its own zero, its vacuum level, so a change of binding energy between faces includes that of their potentials, and spectra wouldn't show it as it stands. Members can differ in their site and coverage, and their own records have the known errors."], "members": [{"member": "bare TiN(100)", "note": "1s of C in thiophene, bonded to H, C and S, and to Ti of the surface; counted from free thiophene's C bonded to H, C and S; its sort is unchecked against measurements", "r²SCAN": -3.76, "RPBE": -3.81, "PBEsol": -3.63}, {"member": "bare cubic TaN(100), distorted", "note": "1s of C in thiophene, bonded to H, C and S, and to Ta of the surface; counted from free thiophene's C bonded to H, C and S; its own record has a doubt; its sort is unchecked against measurements. Here the slab is probably too thin or too distorted, so Ta's lines may be off by 0.8 eV, which can be most of a shift, and others are less sure.", "r²SCAN": -2.79, "RPBE": -2.84, "PBEsol": -2.63}], "agreement": {"margin": 0.1, "all methods": {"on_each_member's_sign": {"agree": 2, "disagree": 0}, "on_each_pair's_order": {"agree": 1, "disagree": 0}}, "RPBE against r²SCAN": {"on_each_member's_sign": {"agree": 2, "disagree": 0}, "on_each_pair's_order": {"agree": 1, "disagree": 0}, "mean_difference": -0.05, "mean_absolute_difference_as_percent_of_the_mean_size": 1.5, "mean_absolute_difference_in_changes_between_members_as_percent_of_their_mean_size": 0.0}, "PBEsol against r²SCAN": {"on_each_member's_sign": {"agree": 2, "disagree": 0}, "on_each_pair's_order": {"agree": 1, "disagree": 0}, "mean_difference": 0.145, "mean_absolute_difference_as_percent_of_the_mean_size": 4.4, "mean_absolute_difference_in_changes_between_members_as_percent_of_their_mean_size": 3.1}}}, {"quantity": "shift from free thiophene's C bonded to H and 2 C, in eV", "methods_and_checks": ["Plane-wave PAW DFT in VASP 6.6.1, as the difference of total energies with and without a core hole, corrected on a surface for the hole's periodic images. Each functional takes the same structure, which r²SCAN+rVV10 in our DFT code relaxed, mostly from a learned potential's proposal. Each element's binding energies are tied to one measured line, so the functionals' agreement on their size shows little, and it's their changes between members that test them. The runs have a frozen core, and on our test molecules r²SCAN's 2p shifts of Al, Si, P and S were on average 6 to 7% larger than all-electron PySCF's, by up to 0.6 eV, and some metals' were off by as large a share or more. A small shift whose initial- and final-state parts nearly cancel can be off by a larger one. A member with unlike atoms of an element gives the sort that its note names. Unless the quantity names an element, that atom can be of another element from one member to the next, as the one that binds comes first. Outside metals each face has its own zero, its vacuum level, so a change of binding energy between faces includes that of their potentials, and spectra wouldn't show it as it stands. Members can differ in their site and coverage, and their own records have the known errors."], "members": [{"member": "bare TiN(100)", "note": "1s of C in thiophene, bonded to H and 2 C, and to Ti of the surface; counted from free thiophene's C bonded to H and 2 C; its sort is unchecked against measurements", "r²SCAN": -3.13, "RPBE": -3.21, "PBEsol": -3.03}, {"member": "bare cubic TaN(100), distorted", "note": "1s of C in thiophene, bonded to H and 2 C, and to Ta of the surface; counted from free thiophene's C bonded to H and 2 C; its own record has a doubt; its sort is unchecked against measurements. Here the slab is probably too thin or too distorted, so Ta's lines may be off by 0.8 eV, which can be most of a shift, and others are less sure.", "r²SCAN": -2.35, "RPBE": -2.44, "PBEsol": -2.21}], "agreement": {"margin": 0.1, "all methods": {"on_each_member's_sign": {"agree": 2, "disagree": 0}, "on_each_pair's_order": {"agree": 1, "disagree": 0}}, "RPBE against r²SCAN": {"on_each_member's_sign": {"agree": 2, "disagree": 0}, "on_each_pair's_order": {"agree": 1, "disagree": 0}, "mean_difference": -0.085, "mean_absolute_difference_as_percent_of_the_mean_size": 3.1, "mean_absolute_difference_in_changes_between_members_as_percent_of_their_mean_size": 1.3}, "PBEsol against r²SCAN": {"on_each_member's_sign": {"agree": 2, "disagree": 0}, "on_each_pair's_order": {"agree": 1, "disagree": 0}, "mean_difference": 0.12, "mean_absolute_difference_as_percent_of_the_mean_size": 4.4, "mean_absolute_difference_in_changes_between_members_as_percent_of_their_mean_size": 5.1}}}, {"quantity": "shift from the substrate's own line, of a surface atom that the species has changed, in eV", "methods_and_checks": ["Plane-wave PAW DFT in VASP 6.6.1, as the difference of total energies with and without a core hole, corrected on a surface for the hole's periodic images. Each functional takes the same structure, which r²SCAN+rVV10 in our DFT code relaxed, mostly from a learned potential's proposal. Each element's binding energies are tied to one measured line, so the functionals' agreement on their size shows little, and it's their changes between members that test them. The runs have a frozen core, and on our test molecules r²SCAN's 2p shifts of Al, Si, P and S were on average 6 to 7% larger than all-electron PySCF's, by up to 0.6 eV, and some metals' were off by as large a share or more. A small shift whose initial- and final-state parts nearly cancel can be off by a larger one. A member with unlike atoms of an element gives the sort that its note names. Unless the quantity names an element, that atom can be of another element from one member to the next, as the one that binds comes first. Outside metals each face has its own zero, its vacuum level, so a change of binding energy between faces includes that of their potentials, and spectra wouldn't show it as it stands. Members can differ in their site and coverage, and their own records have the known errors."], "members": [{"member": "bare TiN(100)", "note": "2p3/2 of surface Ti bonded to 5 N, and to C of the species; its sort is unchecked against measurements", "r²SCAN": 0.29, "RPBE": 0.2, "PBEsol": 0.17}, {"member": "bare cubic TaN(100), distorted", "note": "4f7/2 of surface Ta bonded to 5 N, and to C of the species; its own record has a doubt; its sort is unchecked against measurements. Here the slab is probably too thin or too distorted, so Ta's lines may be off by 0.8 eV, which can be most of a shift, and others are less sure.", "r²SCAN": -0.15, "RPBE": -0.21, "PBEsol": -0.23}], "agreement": {"margin": 0.1, "all methods": {"on_each_member's_sign": {"agree": 2, "disagree": 0}, "on_each_pair's_order": {"agree": 1, "disagree": 0}}, "RPBE against r²SCAN": {"on_each_member's_sign": {"agree": 2, "disagree": 0}, "on_each_pair's_order": {"agree": 1, "disagree": 0}, "mean_difference": -0.075, "mean_absolute_difference_as_percent_of_the_mean_size": 34.1, "mean_absolute_difference_in_changes_between_members_as_percent_of_their_mean_size": 6.8}, "PBEsol against r²SCAN": {"on_each_member's_sign": {"agree": 2, "disagree": 0}, "on_each_pair's_order": {"agree": 1, "disagree": 0}, "mean_difference": -0.1, "mean_absolute_difference_as_percent_of_the_mean_size": 45.5, "mean_absolute_difference_in_changes_between_members_as_percent_of_their_mean_size": 9.1}}}]}